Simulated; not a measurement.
{"material": "amorphous Hf₀.₇Y₀.₃O₁.₈₅ on GaN", "family": "amorphous insulators on GaN and silicon carbide", "design": {"channel": "GaN", "host": "Hf", "guest": "Y", "share": 0.3, "nitrogen": 0}, "what": "one periodic stack of amorphous Hf₀.₇Y₀.₃O₁.₈₅ and GaN(0001), with two interfaces", "formula": "Ga120Hf28Y12H18N120O83", "method": "Quenched from the melt with the learned potential PET-MAD, and partly relaxed in r²SCAN with the channel's inner planes held. The barriers use this stack's line-up, HSE06 edges for the channel, and dielectric-dependent PBE0 edges for the vibrating glass. The channel is two mirrored halves, whose backs are capped with hydrogen and face each other across a gap.", "check_against_measurements": {"summary": "Barriers for holes were compared with 18 photoemission values from three groups, mostly of simple oxides on GaN. A change of insulator within one group's values was 0.63 eV off, against 1.03 eV for predicting no change, but among the metal oxides alone it was hardly better than predicting no change. Barriers for electrons failed the same check (1.6 eV off, no better than no change), and oxynitrides, the interface's own dipole and the other properties are unchecked.", "properties": {"barrier for holes": {"bar": "missed, with an error in a change of 0.63 eV, where 0.5 was allowed and predicting no change gives 1.03", "least_change_taken_as_resolved": "0.65 eV"}}, "failed": {"barrier for electrons": "an error in a change of 1.63 eV, against a bar of 0.50 and 1.60 for predicting no change"}}, "known_limit": "Against 12 measured cases on GaN and SiC, ten of this method's conduction edges were within about 0.8 eV, as often high as low. MgO's was about 3 eV too low, and that of an oxide of Al and Ti 1.5 eV too high. So a change in the barrier for electrons between insulators was no better than predicting none.", "caveats": ["By our own rule, a cell is partly crystallised if its cations' strongest Bragg peak is over half a perfect crystal's. Glassy ones have 0.15 to 0.4 of it, and some lie between.", "The hybrid's gaps of these glasses can miss those of real films by about 2 eV either way. Silica's is 9.9 eV against a measured 8.9 (Afanas'ev and Stesmans, 2000), and MgO's barriers on GaN are 2.3 eV for holes and 0.1 for electrons, against a measured 1.2 and 2.8 (Supardan and colleagues, 2019)."], "against_photoemission": "This very pair wasn't compared. In the check's HfO₂ on GaN, the barrier for holes is 0.31 eV above the median of 2 series of measurements (whose values span 1.3 eV). This design may miss by another amount.", "quench_ps": 13.8, "partly_crystallised": false, "strongest_bragg_peak_of_the_cations": 0.392, "barriers_ev": {"electrons": 1.952, "holes": 1.081}, "r2scan_gap_at_one_k_point_ev": 2.132, "largest_force_left_ev_angstrom": 0.03, "structure_from_learned_potential": {"lattice_angstrom": [[9.567, 5.524, 0.0], [-9.567, 5.524, 0.0], [0.0, 0.0, 46.436]], "sites_fractional": [["Ga", 0.0039, 0.5063, 0.6041], ["Ga", 0.172, 0.8362, 0.604], ["Ga", 0.9995, 0.9981, 0.6037], ["Ga", 0.1703, 0.3366, 0.6038], ["Ga", 0.3365, 0.6665, 0.6068], ["Ga", 0.3387, 0.1682, 0.6001], ["Ga", 0.5037, 0.5022, 0.6039], ["Ga", 0.6695, 0.8337, 0.6065], ["Ga", 0.5027, 0.0009, 0.6056], ["Ga", 0.6745, 0.3339, 0.6024], ["Ga", 0.8364, 0.6686, 0.6053], ["Ga", 0.8348, 0.1653, 0.6043], ["N", 0.1728, 0.6689, 0.5908], ["N", 0.3375, 0.9999, 0.5897], ["N", 0.1683, 0.1685, 0.59], ["N", 0.3368, 0.5011, 0.5905], ["N", 0.5028, 0.8327, 0.5921], ["N", 0.5064, 0.3377, 0.5895], ["N", 0.6702, 0.6689, 0.5913], ["N", 0.8331, 0.9979, 0.5905], ["N", 0.6683, 0.164, 0.5899], ["N", 0.8382, 0.5047, 0.5901], ["N", 0.0032, 0.8331, 0.5905], ["N", 0.0026, 0.3366, 0.5913], ["Ga", 0.168, 0.6669, 0.5487], ["Ga", 0.3341, 0.999, 0.5479], ["Ga", 0.1661, 0.1669, 0.548], ["Ga", 0.3339, 0.5006, 0.5485], ["Ga", 0.5004, 0.8329, 0.5495], ["Ga", 0.5014, 0.3349, 0.5477], ["Ga", 0.6675, 0.6676, 0.5489], ["Ga", 0.8326, 0.9992, 0.5486], ["Ga", 0.6664, 0.1655, 0.5483], ["Ga", 0.8343, 0.5013, 0.5482], ["Ga", 0.0004, 0.833, 0.5485], ["Ga", 0.0001, 0.3338, 0.5487], ["N", 0.0, 0.5, 0.5345], ["N", 0.1667, 0.8333, 0.5345], ["N", 0.0, 0.0, 0.5345], ["N", 0.1667, 0.3333, 0.5345], ["N", 0.3333, 0.6667, 0.5345], ["N", 0.3333, 0.1667, 0.5345], ["N", 0.5, 0.5, 0.5345], ["N", 0.6667, 0.8333, 0.5345], ["N", 0.5, 0.0, 0.5345], ["N", 0.6667, 0.3333, 0.5345], ["N", 0.8333, 0.6667, 0.5345], ["N", 0.8333, 0.1667, 0.5345], ["Ga", 0.0, 0.5, 0.4924], ["Ga", 0.1667, 0.8333, 0.4924], ["Ga", 0.0, 0.0, 0.4924], ["Ga", 0.1667, 0.3333, 0.4924], ["Ga", 0.3333, 0.6667, 0.4924], ["Ga", 0.3333, 0.1667, 0.4924], ["Ga", 0.5, 0.5, 0.4924], ["Ga", 0.6667, 0.8333, 0.4924], ["Ga", 0.5, 0.0, 0.4924], ["Ga", 0.6667, 0.3333, 0.4924], ["Ga", 0.8333, 0.6667, 0.4924], ["Ga", 0.8333, 0.1667, 0.4924], ["N", 0.1667, 0.6667, 0.4786], ["N", 0.3333, 1.0, 0.4786], ["N", 0.1667, 0.1667, 0.4786], ["N", 0.3333, 0.5, 0.4786], ["N", 0.5, 0.8333, 0.4786], ["N", 0.5, 0.3333, 0.4786], ["N", 0.6667, 0.6667, 0.4786], ["N", 0.8333, 1.0, 0.4786], ["N", 0.6667, 0.1667, 0.4786], ["N", 0.8333, 0.5, 0.4786], ["N", 0.0, 0.8333, 0.4786], ["N", 1.0, 0.3333, 0.4786], ["Ga", 0.1667, 0.6667, 0.4364], ["Ga", 0.3333, 1.0, 0.4364], ["Ga", 0.1667, 0.1667, 0.4364], ["Ga", 0.3333, 0.5, 0.4364], ["Ga", 0.5, 0.8333, 0.4364], ["Ga", 0.5, 0.3333, 0.4364], ["Ga", 0.6667, 0.6667, 0.4364], ["Ga", 0.8333, 1.0, 0.4364], ["Ga", 0.6667, 0.1667, 0.4364], ["Ga", 0.8333, 0.5, 0.4364], ["Ga", 0.0, 0.8333, 0.4364], ["Ga", 1.0, 0.3333, 0.4364], ["N", 0.0, 0.5, 0.4226], ["N", 0.1667, 0.8333, 0.4226], ["N", 0.0, 0.0, 0.4226], ["N", 0.1667, 0.3333, 0.4226], ["N", 0.3333, 0.6667, 0.4226], ["N", 0.3333, 0.1667, 0.4226], ["N", 0.5, 0.5, 0.4226], ["N", 0.6667, 0.8333, 0.4226], ["N", 0.5, 0.0, 0.4226], ["N", 0.6667, 0.3333, 0.4226], ["N", 0.8333, 0.6667, 0.4226], ["N", 0.8333, 0.1667, 0.4226], ["Ga", 0.0, 0.5, 0.3805], ["Ga", 0.1667, 0.8333, 0.3805], ["Ga", 0.0, 0.0, 0.3805], ["Ga", 0.1667, 0.3333, 0.3805], ["Ga", 0.3333, 0.6667, 0.3805], ["Ga", 0.3333, 0.1667, 0.3805], ["Ga", 0.5, 0.5, 0.3805], ["Ga", 0.6667, 0.8333, 0.3805], ["Ga", 0.5, 0.0, 0.3805], ["Ga", 0.6667, 0.3333, 0.3805], ["Ga", 0.8333, 0.6667, 0.3805], ["Ga", 0.8333, 0.1667, 0.3805], ["N", 0.1667, 0.6667, 0.3667], ["N", 0.3333, 1.0, 0.3667], ["N", 0.1667, 0.1667, 0.3667], ["N", 0.3333, 0.5, 0.3667], ["N", 0.5, 0.8333, 0.3667], ["N", 0.5, 0.3333, 0.3667], ["N", 0.6667, 0.6667, 0.3667], ["N", 0.8333, 1.0, 0.3667], ["N", 0.6667, 0.1667, 0.3667], ["N", 0.8333, 0.5, 0.3667], ["N", 0.0, 0.8333, 0.3667], ["N", 1.0, 0.3333, 0.3667], ["H", 0.3333, 1.0, 0.3448], ["H", 0.1667, 0.1667, 0.3448], ["H", 0.3333, 0.5, 0.3448], ["H", 0.5, 0.8333, 0.3448], ["H", 0.6667, 0.6667, 0.3448], ["H", 0.6667, 0.1667, 0.3448], ["H", 0.8333, 0.5, 0.3448], ["H", 0.0, 0.8333, 0.3448], ["H", 1.0, 0.3333, 0.3448], ["Ga", 0.9989, 0.5001, 0.9992], ["Ga", 0.1642, 0.8345, 0.9999], ["Ga", 0.9978, 0.9962, 0.0028], ["Ga", 0.1695, 0.3266, 0.9984], ["Ga", 0.3291, 0.6677, 0.0004], ["Ga", 0.3364, 0.1676, 0.0026], ["Ga", 0.4918, 0.5038, 0.996], ["Ga", 0.6659, 0.8317, 0.9983], ["Ga", 0.4977, 0.9955, 0.0009], ["Ga", 0.6634, 0.3334, 0.0003], ["Ga", 0.829, 0.6612, 0.9994], ["Ga", 0.8313, 0.1659, 0.0075], ["N", 0.1616, 0.6659, 0.0144], ["N", 0.3335, 0.9979, 0.0146], ["N", 0.1659, 0.1625, 0.015], ["N", 0.3261, 0.4985, 0.0134], ["N", 0.502, 0.8318, 0.0138], ["N", 0.5, 0.3407, 0.0132], ["N", 0.6622, 0.6644, 0.0124], ["N", 0.8298, 0.9978, 0.0144], ["N", 0.6641, 0.166, 0.0146], ["N", 0.8314, 0.4967, 0.0136], ["N", 0.9945, 0.8278, 0.0145], ["N", 0.0022, 0.3321, 0.0123], ["Ga", 0.1664, 0.667, 0.0559], ["Ga", 0.3328, 0.999, 0.0563], ["Ga", 0.1669, 0.1668, 0.0565], ["Ga", 0.3332, 0.5, 0.0553], ["Ga", 0.5005, 0.8327, 0.0558], ["Ga", 0.5004, 0.3359, 0.0555], ["Ga", 0.6654, 0.6656, 0.0549], ["Ga", 0.8323, 0.9975, 0.057], ["Ga", 0.6646, 0.1667, 0.057], ["Ga", 0.8335, 0.5002, 0.0556], ["Ga", 0.9994, 0.8315, 0.0561], ["Ga", 0.003, 0.3357, 0.0561], ["N", 0.0, 0.5, 0.0697], ["N", 0.1667, 0.8333, 0.0697], ["N", 0.0, 0.0, 0.0697], ["N", 0.1667, 0.3333, 0.0697], ["N", 0.3333, 0.6667, 0.0697], ["N", 0.3333, 0.1667, 0.0697], ["N", 0.5, 0.5, 0.0697], ["N", 0.6667, 0.8333, 0.0697], ["N", 0.5, 0.0, 0.0697], ["N", 0.6667, 0.3333, 0.0697], ["N", 0.8333, 0.6667, 0.0697], ["N", 0.8333, 0.1667, 0.0697], ["Ga", 0.0, 0.5, 0.1119], ["Ga", 0.1667, 0.8333, 0.1119], ["Ga", 0.0, 0.0, 0.1119], ["Ga", 0.1667, 0.3333, 0.1119], ["Ga", 0.3333, 0.6667, 0.1119], ["Ga", 0.3333, 0.1667, 0.1119], ["Ga", 0.5, 0.5, 0.1119], ["Ga", 0.6667, 0.8333, 0.1119], ["Ga", 0.5, 0.0, 0.1119], ["Ga", 0.6667, 0.3333, 0.1119], ["Ga", 0.8333, 0.6667, 0.1119], ["Ga", 0.8333, 0.1667, 0.1119], ["N", 0.1667, 0.6667, 0.1256], ["N", 0.3333, 1.0, 0.1256], ["N", 0.1667, 0.1667, 0.1256], ["N", 0.3333, 0.5, 0.1256], ["N", 0.5, 0.8333, 0.1256], ["N", 0.5, 0.3333, 0.1256], ["N", 0.6667, 0.6667, 0.1256], ["N", 0.8333, 1.0, 0.1256], ["N", 0.6667, 0.1667, 0.1256], ["N", 0.8333, 0.5, 0.1256], ["N", 0.0, 0.8333, 0.1256], ["N", 1.0, 0.3333, 0.1256], ["Ga", 0.1667, 0.6667, 0.1678], ["Ga", 0.3333, 1.0, 0.1678], ["Ga", 0.1667, 0.1667, 0.1678], ["Ga", 0.3333, 0.5, 0.1678], ["Ga", 0.5, 0.8333, 0.1678], ["Ga", 0.5, 0.3333, 0.1678], ["Ga", 0.6667, 0.6667, 0.1678], ["Ga", 0.8333, 1.0, 0.1678], ["Ga", 0.6667, 0.1667, 0.1678], ["Ga", 0.8333, 0.5, 0.1678], ["Ga", 0.0, 0.8333, 0.1678], ["Ga", 1.0, 0.3333, 0.1678], ["N", 0.0, 0.5, 0.1816], ["N", 0.1667, 0.8333, 0.1816], ["N", 0.0, 0.0, 0.1816], ["N", 0.1667, 0.3333, 0.1816], ["N", 0.3333, 0.6667, 0.1816], ["N", 0.3333, 0.1667, 0.1816], ["N", 0.5, 0.5, 0.1816], ["N", 0.6667, 0.8333, 0.1816], ["N", 0.5, 0.0, 0.1816], ["N", 0.6667, 0.3333, 0.1816], ["N", 0.8333, 0.6667, 0.1816], ["N", 0.8333, 0.1667, 0.1816], ["Ga", 0.0, 0.5, 0.2237], ["Ga", 0.1667, 0.8333, 0.2237], ["Ga", 0.0, 0.0, 0.2237], ["Ga", 0.1667, 0.3333, 0.2237], ["Ga", 0.3333, 0.6667, 0.2237], ["Ga", 0.3333, 0.1667, 0.2237], ["Ga", 0.5, 0.5, 0.2237], ["Ga", 0.6667, 0.8333, 0.2237], ["Ga", 0.5, 0.0, 0.2237], ["Ga", 0.6667, 0.3333, 0.2237], ["Ga", 0.8333, 0.6667, 0.2237], ["Ga", 0.8333, 0.1667, 0.2237], ["N", 0.1667, 0.6667, 0.2375], ["N", 0.3333, 1.0, 0.2375], ["N", 0.1667, 0.1667, 0.2375], ["N", 0.3333, 0.5, 0.2375], ["N", 0.5, 0.8333, 0.2375], ["N", 0.5, 0.3333, 0.2375], ["N", 0.6667, 0.6667, 0.2375], ["N", 0.8333, 1.0, 0.2375], ["N", 0.6667, 0.1667, 0.2375], ["N", 0.8333, 0.5, 0.2375], ["N", 0.0, 0.8333, 0.2375], ["N", 1.0, 0.3333, 0.2375], ["H", 0.3333, 1.0, 0.2595], ["H", 0.1667, 0.1667, 0.2595], ["H", 0.3333, 0.5, 0.2595], ["H", 0.5, 0.8333, 0.2595], ["H", 0.6667, 0.6667, 0.2595], ["H", 0.6667, 0.1667, 0.2595], ["H", 0.8333, 0.5, 0.2595], ["H", 0.0, 0.8333, 0.2595], ["H", 1.0, 0.3333, 0.2595], ["O", 0.1766, 0.3355, 0.6451], ["O", 0.2401, 0.5585, 0.9161], ["O", 0.184, 0.4458, 0.7001], ["O", 0.5985, 0.7949, 0.7631], ["Y", 0.8174, 0.4478, 0.928], ["O", 0.345, 0.3863, 0.7437], ["Y", 0.4124, 0.2208, 0.7289], ["Hf", 0.7143, 0.7129, 0.6753], ["O", 0.7944, 0.8973, 0.7033], ["O", 0.5311, 0.0195, 0.9045], ["O", 0.624, 0.2776, 0.9051], ["O", 0.003, 0.5232, 0.6446], ["O", 0.9866, 0.9867, 0.9633], ["O", 0.883, 0.3182, 0.8974], ["Hf", 0.0181, 0.6829, 0.6688], ["O", 0.9043, 0.8842, 0.8558], ["Hf", 0.179, 0.1588, 0.6615], ["Y", 0.1429, 0.6061, 0.7305], ["O", 0.3494, 0.1772, 0.6401], ["O", 0.4976, 0.7483, 0.8879], ["O", 0.8462, 0.683, 0.6457], ["O", 0.9445, 0.5259, 0.7036], ["O", 0.0162, 0.9351, 0.9117], ["Hf", 0.0146, 0.375, 0.8615], ["Y", 0.4969, 0.8288, 0.9328], ["O", 0.476, 0.9165, 0.7881], ["O", 0.3613, 0.6852, 0.7401], ["Y", 0.8799, 0.819, 0.8097], ["Hf", 0.7761, 0.5337, 0.7226], ["Y", 0.5854, 0.1123, 0.8116], ["O", 0.8102, 0.9685, 0.7951], ["O", 0.657, 0.3121, 0.961], ["O", 0.3369, 0.6368, 0.6457], ["Hf", 0.0106, 0.9577, 0.7105], ["O", 0.0994, 0.9839, 0.8055], ["O", 0.9995, 0.5067, 0.9595], ["Hf", 0.4846, 0.5914, 0.7464], ["O", 0.8146, 0.2442, 0.8428], ["O", 0.6792, 0.8297, 0.6474], ["Hf", 0.4739, 0.898, 0.7424], ["Y", 0.1303, 0.6635, 0.8158], ["O", 0.4479, 0.5234, 0.9585], ["O", 0.475, 0.1613, 0.6896], ["O", 0.6592, 0.4946, 0.6894], ["O", 0.4341, 0.5743, 0.7908], ["O", 0.9817, 0.6485, 0.9136], ["O", 0.6591, 0.7325, 0.8308], ["O", 0.6091, 0.9481, 0.841], ["Hf", 0.2657, 0.1584, 0.8205], ["O", 0.5148, 0.1564, 0.8564], ["O", 0.6847, 0.8438, 0.9578], ["O", 0.1828, 0.2863, 0.96], ["O", 0.6769, 0.3319, 0.6414], ["Y", 0.9208, 0.6903, 0.8717], ["O", 0.3236, 0.7143, 0.9628], ["Hf", 0.5337, 0.3567, 0.8738], ["O", 0.1531, 0.8412, 0.9606], ["Y", 0.9809, 0.3421, 0.6694], ["Y", 0.186, 0.9434, 0.7672], ["O", 0.216, 0.0669, 0.8613], ["O", 0.5216, 0.6323, 0.6984], ["O", 0.6702, 0.596, 0.7473], ["Y", 0.9547, 0.2069, 0.8016], ["O", 0.1807, 0.8315, 0.6439], ["O", 0.4775, 0.9078, 0.6983], ["O", 0.3485, 0.162, 0.9631], ["Hf", 0.3443, 0.9478, 0.6758], ["O", 0.3531, 0.6706, 0.8304], ["O", 0.0147, 0.0108, 0.6427], ["O", 0.0351, 0.1998, 0.8485], ["O", 0.0516, 0.1553, 0.6958], ["O", 0.8021, 0.0327, 0.8869], ["O", 0.9513, 0.1426, 0.7515], ["O", 0.7422, 0.7453, 0.9009], ["O", 0.4413, 0.3981, 0.9043], ["O", 0.3163, 0.0732, 0.9139], ["O", 0.8376, 0.1636, 0.6435], ["O", 0.903, 0.7417, 0.6983], ["Hf", 0.3549, 0.5105, 0.6719], ["O", 0.3744, 0.0081, 0.7408], ["Hf", 0.5372, 0.7876, 0.8075], ["O", 0.2334, 0.4599, 0.8652], ["O", 0.2684, 0.8315, 0.8506], ["Hf", 0.292, 0.6671, 0.8747], ["Hf", 0.6899, 0.8384, 0.8684], ["O", 0.8128, 0.6505, 0.9595], ["Hf", 0.5264, 0.3254, 0.663], ["O", 0.1964, 0.2749, 0.7998], ["Hf", 0.1404, 0.2851, 0.7311], ["Hf", 0.794, 0.9408, 0.7521], ["Hf", 0.3483, 0.9869, 0.8783], ["Hf", 0.8169, 0.2524, 0.7414], ["O", 0.3888, 0.1266, 0.7957], ["O", 0.6805, 0.0356, 0.739], ["O", 0.5078, 0.4985, 0.6449], ["Hf", 0.1498, 0.6858, 0.938], ["O", 0.2869, 0.8066, 0.9058], ["O", 0.032, 0.3882, 0.7482], ["O", 0.772, 0.2175, 0.7843], ["O", 0.6926, 0.3417, 0.7384], ["O", 0.4051, 0.3571, 0.8397], ["O", 0.153, 0.2132, 0.9085], ["Y", 0.6839, 0.0142, 0.6749], ["Hf", 0.7097, 0.1543, 0.8797], ["Hf", 0.038, 0.0673, 0.8768], ["O", 0.1805, 0.1091, 0.7382], ["O", 0.7238, 0.5044, 0.8727], ["Hf", 0.4989, 0.1487, 0.9377], ["O", 0.1805, 0.0004, 0.687], ["O", 0.1327, 0.7237, 0.7696], ["Hf", 0.297, 0.4567, 0.8226], ["O", 0.5191, 0.0082, 0.9613], ["O", 0.4952, 0.9905, 0.6452], ["O", 0.9497, 0.6809, 0.825], ["O", 0.0725, 0.5775, 0.864], ["O", 0.821, 0.2151, 0.6992], ["Hf", 0.1645, 0.0904, 0.9391], ["O", 0.0898, 0.437, 0.8173], ["Hf", 0.3059, 0.4246, 0.9279], ["O", 0.1874, 0.764, 0.6961], ["O", 0.348, 0.3177, 0.6879], ["O", 0.9444, 0.8771, 0.7515], ["Hf", 0.8367, 0.8144, 0.9379]]}, "structure_after_r2scan": {"lattice_angstrom": [[9.567, 5.524, 0.0], [-9.567, 5.524, 0.0], [0.0, 0.0, 46.436]], "sites_fractional": [["Ga", 0.0028, 0.5062, 0.6041], ["Ga", 0.1707, 0.8359, 0.6039], ["Ga", 0.9989, 0.9984, 0.6035], ["Ga", 0.169, 0.3364, 0.6037], ["Ga", 0.3353, 0.6663, 0.6065], ["Ga", 0.3374, 0.1684, 0.6002], ["Ga", 0.5022, 0.5017, 0.6039], ["Ga", 0.6685, 0.8337, 0.6064], ["Ga", 0.501, 0.0007, 0.6055], ["Ga", 0.6724, 0.3336, 0.6023], ["Ga", 0.8348, 0.6683, 0.6052], ["Ga", 0.8336, 0.1654, 0.6043], ["N", 0.1718, 0.6689, 0.5907], ["N", 0.3362, 0.0002, 0.5898], ["N", 0.1675, 0.1688, 0.5899], ["N", 0.3357, 0.5009, 0.5904], ["N", 0.5019, 0.8329, 0.592], ["N", 0.5049, 0.3375, 0.5894], ["N", 0.6689, 0.6687, 0.5913], ["N", 0.8323, 0.9982, 0.5905], ["N", 0.6671, 0.164, 0.5899], ["N", 0.8369, 0.5044, 0.5901], ["N", 0.002, 0.8328, 0.5905], ["N", 0.0016, 0.3367, 0.5913], ["Ga", 0.1679, 0.6669, 0.5488], ["Ga", 0.334, 0.9991, 0.548], ["Ga", 0.1661, 0.1671, 0.548], ["Ga", 0.3337, 0.5005, 0.5486], ["Ga", 0.5004, 0.8331, 0.5495], ["Ga", 0.5012, 0.3349, 0.5478], ["Ga", 0.6674, 0.6676, 0.5489], ["Ga", 0.8325, 0.9993, 0.5487], ["Ga", 0.6663, 0.1655, 0.5484], ["Ga", 0.8342, 0.5013, 0.5483], ["Ga", 0.0002, 0.8329, 0.5486], ["Ga", 0.0, 0.3338, 0.5488], ["N", 0.0, 0.5, 0.5345], ["N", 0.1667, 0.8333, 0.5345], ["N", 0.0, 0.0, 0.5345], ["N", 0.1667, 0.3333, 0.5345], ["N", 0.3333, 0.6667, 0.5345], ["N", 0.3333, 0.1667, 0.5345], ["N", 0.5, 0.5, 0.5345], ["N", 0.6667, 0.8333, 0.5345], ["N", 0.5, 0.0, 0.5345], ["N", 0.6667, 0.3333, 0.5345], ["N", 0.8333, 0.6667, 0.5345], ["N", 0.8333, 0.1667, 0.5345], ["Ga", 0.0, 0.5, 0.4924], ["Ga", 0.1667, 0.8333, 0.4924], ["Ga", 0.0, 0.0, 0.4924], ["Ga", 0.1667, 0.3333, 0.4924], ["Ga", 0.3333, 0.6667, 0.4924], ["Ga", 0.3333, 0.1667, 0.4924], ["Ga", 0.5, 0.5, 0.4924], ["Ga", 0.6667, 0.8333, 0.4924], ["Ga", 0.5, 0.0, 0.4924], ["Ga", 0.6667, 0.3333, 0.4924], ["Ga", 0.8333, 0.6667, 0.4924], ["Ga", 0.8333, 0.1667, 0.4924], ["N", 0.1667, 0.6667, 0.4786], ["N", 0.3333, 1.0, 0.4786], ["N", 0.1667, 0.1667, 0.4786], ["N", 0.3333, 0.5, 0.4786], ["N", 0.5, 0.8333, 0.4786], ["N", 0.5, 0.3333, 0.4786], ["N", 0.6667, 0.6667, 0.4786], ["N", 0.8333, 1.0, 0.4786], ["N", 0.6667, 0.1667, 0.4786], ["N", 0.8333, 0.5, 0.4786], ["N", 0.0, 0.8333, 0.4786], ["N", 1.0, 0.3333, 0.4786], ["Ga", 0.1667, 0.6667, 0.4364], ["Ga", 0.3333, 1.0, 0.4364], ["Ga", 0.1667, 0.1667, 0.4364], ["Ga", 0.3333, 0.5, 0.4364], ["Ga", 0.5, 0.8333, 0.4364], ["Ga", 0.5, 0.3333, 0.4364], ["Ga", 0.6667, 0.6667, 0.4364], ["Ga", 0.8333, 1.0, 0.4364], ["Ga", 0.6667, 0.1667, 0.4364], ["Ga", 0.8333, 0.5, 0.4364], ["Ga", 0.0, 0.8333, 0.4364], ["Ga", 1.0, 0.3333, 0.4364], ["N", 0.0, 0.5, 0.4226], ["N", 0.1667, 0.8333, 0.4226], ["N", 0.0, 0.0, 0.4226], ["N", 0.1667, 0.3333, 0.4226], ["N", 0.3333, 0.6667, 0.4226], ["N", 0.3333, 0.1667, 0.4226], ["N", 0.5, 0.5, 0.4226], ["N", 0.6667, 0.8333, 0.4226], ["N", 0.5, 0.0, 0.4226], ["N", 0.6667, 0.3333, 0.4226], ["N", 0.8333, 0.6667, 0.4226], ["N", 0.8333, 0.1667, 0.4226], ["Ga", 0.0, 0.5, 0.3805], ["Ga", 0.1667, 0.8333, 0.3805], ["Ga", 0.0, 0.0, 0.3805], ["Ga", 0.1667, 0.3333, 0.3805], ["Ga", 0.3333, 0.6667, 0.3805], ["Ga", 0.3333, 0.1667, 0.3805], ["Ga", 0.5, 0.5, 0.3805], ["Ga", 0.6667, 0.8333, 0.3805], ["Ga", 0.5, 0.0, 0.3805], ["Ga", 0.6667, 0.3333, 0.3805], ["Ga", 0.8333, 0.6667, 0.3805], ["Ga", 0.8333, 0.1667, 0.3805], ["N", 0.1667, 0.6667, 0.3667], ["N", 0.3333, 1.0, 0.3667], ["N", 0.1667, 0.1667, 0.3667], ["N", 0.3333, 0.5, 0.3667], ["N", 0.5, 0.8333, 0.3667], ["N", 0.5, 0.3333, 0.3667], ["N", 0.6667, 0.6667, 0.3667], ["N", 0.8333, 1.0, 0.3667], ["N", 0.6667, 0.1667, 0.3667], ["N", 0.8333, 0.5, 0.3667], ["N", 0.0, 0.8333, 0.3667], ["N", 1.0, 0.3333, 0.3667], ["H", 0.3333, 1.0, 0.3448], ["H", 0.1667, 0.1667, 0.3448], ["H", 0.3333, 0.5, 0.3448], ["H", 0.5, 0.8333, 0.3448], ["H", 0.6667, 0.6667, 0.3448], ["H", 0.6667, 0.1667, 0.3448], ["H", 0.8333, 0.5, 0.3448], ["H", 0.0, 0.8333, 0.3448], ["H", 1.0, 0.3333, 0.3448], ["Ga", 0.9994, 0.5012, 0.999], ["Ga", 0.1643, 0.835, 0.9995], ["Ga", 0.9979, 0.9969, 0.0026], ["Ga", 0.1696, 0.3274, 0.998], ["Ga", 0.3296, 0.6689, 0.9998], ["Ga", 0.3363, 0.168, 0.0024], ["Ga", 0.4914, 0.5037, 0.9957], ["Ga", 0.6659, 0.8323, 0.9982], ["Ga", 0.4978, 0.9966, 0.0005], ["Ga", 0.6634, 0.3338, 0.0003], ["Ga", 0.829, 0.6618, 0.9991], ["Ga", 0.8313, 0.1663, 0.0071], ["N", 0.1625, 0.6669, 0.0141], ["N", 0.3336, 0.9986, 0.0145], ["N", 0.166, 0.1633, 0.0148], ["N", 0.3264, 0.4994, 0.0131], ["N", 0.5022, 0.8328, 0.0136], ["N", 0.5, 0.341, 0.0133], ["N", 0.6621, 0.6648, 0.0123], ["N", 0.83, 0.9984, 0.0143], ["N", 0.6643, 0.1665, 0.0146], ["N", 0.8318, 0.4977, 0.0135], ["N", 0.9946, 0.8283, 0.0143], ["N", 0.0023, 0.3328, 0.0123], ["Ga", 0.1665, 0.6672, 0.0556], ["Ga", 0.3328, 0.9991, 0.0561], ["Ga", 0.167, 0.1669, 0.0563], ["Ga", 0.3331, 0.5002, 0.055], ["Ga", 0.5005, 0.8328, 0.0555], ["Ga", 0.5003, 0.336, 0.0554], ["Ga", 0.6653, 0.6656, 0.0547], ["Ga", 0.8322, 0.9976, 0.0568], ["Ga", 0.6645, 0.1667, 0.0568], ["Ga", 0.8336, 0.5005, 0.0555], ["Ga", 0.9994, 0.8315, 0.0559], ["Ga", 0.0031, 0.3358, 0.0559], ["N", 0.0, 0.5, 0.0697], ["N", 0.1667, 0.8333, 0.0697], ["N", 0.0, 0.0, 0.0697], ["N", 0.1667, 0.3333, 0.0697], ["N", 0.3333, 0.6667, 0.0697], ["N", 0.3333, 0.1667, 0.0697], ["N", 0.5, 0.5, 0.0697], ["N", 0.6667, 0.8333, 0.0697], ["N", 0.5, 0.0, 0.0697], ["N", 0.6667, 0.3333, 0.0697], ["N", 0.8333, 0.6667, 0.0697], ["N", 0.8333, 0.1667, 0.0697], ["Ga", 0.0, 0.5, 0.1119], ["Ga", 0.1667, 0.8333, 0.1119], ["Ga", 0.0, 0.0, 0.1119], ["Ga", 0.1667, 0.3333, 0.1119], ["Ga", 0.3333, 0.6667, 0.1119], ["Ga", 0.3333, 0.1667, 0.1119], ["Ga", 0.5, 0.5, 0.1119], ["Ga", 0.6667, 0.8333, 0.1119], ["Ga", 0.5, 0.0, 0.1119], ["Ga", 0.6667, 0.3333, 0.1119], ["Ga", 0.8333, 0.6667, 0.1119], ["Ga", 0.8333, 0.1667, 0.1119], ["N", 0.1667, 0.6667, 0.1256], ["N", 0.3333, 1.0, 0.1256], ["N", 0.1667, 0.1667, 0.1256], ["N", 0.3333, 0.5, 0.1256], ["N", 0.5, 0.8333, 0.1256], ["N", 0.5, 0.3333, 0.1256], ["N", 0.6667, 0.6667, 0.1256], ["N", 0.8333, 1.0, 0.1256], ["N", 0.6667, 0.1667, 0.1256], ["N", 0.8333, 0.5, 0.1256], ["N", 0.0, 0.8333, 0.1256], ["N", 1.0, 0.3333, 0.1256], ["Ga", 0.1667, 0.6667, 0.1678], ["Ga", 0.3333, 1.0, 0.1678], ["Ga", 0.1667, 0.1667, 0.1678], ["Ga", 0.3333, 0.5, 0.1678], ["Ga", 0.5, 0.8333, 0.1678], ["Ga", 0.5, 0.3333, 0.1678], ["Ga", 0.6667, 0.6667, 0.1678], ["Ga", 0.8333, 1.0, 0.1678], ["Ga", 0.6667, 0.1667, 0.1678], ["Ga", 0.8333, 0.5, 0.1678], ["Ga", 0.0, 0.8333, 0.1678], ["Ga", 1.0, 0.3333, 0.1678], ["N", 0.0, 0.5, 0.1816], ["N", 0.1667, 0.8333, 0.1816], ["N", 0.0, 0.0, 0.1816], ["N", 0.1667, 0.3333, 0.1816], ["N", 0.3333, 0.6667, 0.1816], ["N", 0.3333, 0.1667, 0.1816], ["N", 0.5, 0.5, 0.1816], ["N", 0.6667, 0.8333, 0.1816], ["N", 0.5, 0.0, 0.1816], ["N", 0.6667, 0.3333, 0.1816], ["N", 0.8333, 0.6667, 0.1816], ["N", 0.8333, 0.1667, 0.1816], ["Ga", 0.0, 0.5, 0.2237], ["Ga", 0.1667, 0.8333, 0.2237], ["Ga", 0.0, 0.0, 0.2237], ["Ga", 0.1667, 0.3333, 0.2237], ["Ga", 0.3333, 0.6667, 0.2237], ["Ga", 0.3333, 0.1667, 0.2237], ["Ga", 0.5, 0.5, 0.2237], ["Ga", 0.6667, 0.8333, 0.2237], ["Ga", 0.5, 0.0, 0.2237], ["Ga", 0.6667, 0.3333, 0.2237], ["Ga", 0.8333, 0.6667, 0.2237], ["Ga", 0.8333, 0.1667, 0.2237], ["N", 0.1667, 0.6667, 0.2375], ["N", 0.3333, 1.0, 0.2375], ["N", 0.1667, 0.1667, 0.2375], ["N", 0.3333, 0.5, 0.2375], ["N", 0.5, 0.8333, 0.2375], ["N", 0.5, 0.3333, 0.2375], ["N", 0.6667, 0.6667, 0.2375], ["N", 0.8333, 1.0, 0.2375], ["N", 0.6667, 0.1667, 0.2375], ["N", 0.8333, 0.5, 0.2375], ["N", 0.0, 0.8333, 0.2375], ["N", 1.0, 0.3333, 0.2375], ["H", 0.3333, 1.0, 0.2595], ["H", 0.1667, 0.1667, 0.2595], ["H", 0.3333, 0.5, 0.2595], ["H", 0.5, 0.8333, 0.2595], ["H", 0.6667, 0.6667, 0.2595], ["H", 0.6667, 0.1667, 0.2595], ["H", 0.8333, 0.5, 0.2595], ["H", 0.0, 0.8333, 0.2595], ["H", 1.0, 0.3333, 0.2595], ["O", 0.174, 0.3359, 0.6449], ["O", 0.2383, 0.5609, 0.9158], ["O", 0.1806, 0.4457, 0.7], ["O", 0.5948, 0.7952, 0.7626], ["Y", 0.8171, 0.4532, 0.9286], ["O", 0.3424, 0.3874, 0.7432], ["Y", 0.4107, 0.2223, 0.7296], ["Hf", 0.7119, 0.7138, 0.6755], ["O", 0.7916, 0.8988, 0.7032], ["O", 0.5315, 0.0263, 0.9046], ["O", 0.6233, 0.2856, 0.9052], ["O", 0.0019, 0.524, 0.6443], ["O", 0.9866, 0.9874, 0.9633], ["O", 0.8834, 0.3255, 0.8974], ["Hf", 0.0158, 0.6837, 0.6686], ["O", 0.9025, 0.8869, 0.8556], ["Hf", 0.1767, 0.1601, 0.6618], ["Y", 0.1401, 0.6061, 0.7302], ["O", 0.3469, 0.1791, 0.6401], ["O", 0.4972, 0.7546, 0.8873], ["O", 0.8431, 0.6822, 0.6455], ["O", 0.9419, 0.5263, 0.7026], ["O", 0.0155, 0.9386, 0.9115], ["Hf", 0.0153, 0.379, 0.8613], ["Y", 0.4999, 0.8353, 0.9322], ["O", 0.4716, 0.9165, 0.7879], ["O", 0.3586, 0.6858, 0.7392], ["Y", 0.8771, 0.82, 0.8095], ["Hf", 0.7757, 0.5361, 0.7225], ["Y", 0.5829, 0.1121, 0.8118], ["O", 0.8044, 0.9675, 0.7949], ["O", 0.6571, 0.3135, 0.9612], ["O", 0.3348, 0.6364, 0.6453], ["Hf", 0.0077, 0.9584, 0.7106], ["O", 0.0955, 0.9877, 0.8051], ["O", 0.0002, 0.5094, 0.9594], ["Hf", 0.4817, 0.5922, 0.7459], ["O", 0.8147, 0.2465, 0.843], ["O", 0.6777, 0.8296, 0.6471], ["Hf", 0.4701, 0.8984, 0.7422], ["Y", 0.1311, 0.6653, 0.8154], ["O", 0.4472, 0.5199, 0.9581], ["O", 0.4709, 0.1623, 0.6899], ["O", 0.6578, 0.4957, 0.6895], ["O", 0.431, 0.5749, 0.7903], ["O", 0.9822, 0.651, 0.9132], ["O", 0.6566, 0.734, 0.8305], ["O", 0.6075, 0.9489, 0.8402], ["Hf", 0.2628, 0.1604, 0.8199], ["O", 0.5155, 0.161, 0.8565], ["O", 0.685, 0.8461, 0.9578], ["O", 0.1808, 0.2876, 0.9596], ["O", 0.6708, 0.332, 0.6411], ["Y", 0.9226, 0.6927, 0.8711], ["O", 0.3262, 0.716, 0.9623], ["Hf", 0.5338, 0.3609, 0.8733], ["O", 0.1553, 0.8425, 0.9603], ["Y", 0.9773, 0.3429, 0.6699], ["Y", 0.1823, 0.9438, 0.7672], ["O", 0.2138, 0.0667, 0.8608], ["O", 0.5189, 0.6334, 0.6981], ["O", 0.668, 0.599, 0.7464], ["Y", 0.951, 0.2059, 0.8019], ["O", 0.1778, 0.8325, 0.6437], ["O", 0.4761, 0.9103, 0.6983], ["O", 0.3479, 0.1641, 0.963], ["Hf", 0.3416, 0.9493, 0.6761], ["O", 0.35, 0.6716, 0.83], ["O", 0.0145, 0.0137, 0.6423], ["O", 0.0354, 0.2019, 0.8484], ["O", 0.0486, 0.1562, 0.6958], ["O", 0.7988, 0.0374, 0.8868], ["O", 0.9479, 0.1425, 0.7516], ["O", 0.7406, 0.751, 0.9011], ["O", 0.4407, 0.4053, 0.9031], ["O", 0.3161, 0.0782, 0.9135], ["O", 0.8347, 0.1654, 0.6434], ["O", 0.901, 0.7431, 0.6981], ["Hf", 0.3516, 0.5108, 0.6719], ["O", 0.3697, 0.0074, 0.7405], ["Hf", 0.535, 0.7887, 0.807], ["O", 0.2327, 0.4631, 0.8649], ["O", 0.2709, 0.8364, 0.8502], ["Hf", 0.2927, 0.6713, 0.8742], ["Hf", 0.6895, 0.8433, 0.8679], ["O", 0.8132, 0.651, 0.9591], ["Hf", 0.5239, 0.3271, 0.6635], ["O", 0.194, 0.277, 0.7991], ["Hf", 0.1372, 0.2851, 0.7312], ["Hf", 0.7906, 0.9415, 0.7519], ["Hf", 0.3481, 0.9907, 0.8781], ["Hf", 0.8128, 0.2521, 0.7415], ["O", 0.3848, 0.1282, 0.795], ["O", 0.6768, 0.0361, 0.7393], ["O", 0.5043, 0.4982, 0.6447], ["Hf", 0.1511, 0.6873, 0.9375], ["O", 0.2876, 0.8104, 0.9055], ["O", 0.0269, 0.3881, 0.7476], ["O", 0.7686, 0.2168, 0.7844], ["O", 0.6909, 0.3439, 0.7381], ["O", 0.4019, 0.3579, 0.8393], ["O", 0.1544, 0.2166, 0.9081], ["Y", 0.6808, 0.0147, 0.6747], ["Hf", 0.7116, 0.1621, 0.8801], ["Hf", 0.0391, 0.0696, 0.8765], ["O", 0.1778, 0.11, 0.7379], ["O", 0.7223, 0.5097, 0.8707], ["Hf", 0.4985, 0.1525, 0.9375], ["O", 0.1758, 0.9996, 0.6868], ["O", 0.1308, 0.7245, 0.7691], ["Hf", 0.2955, 0.4575, 0.8222], ["O", 0.5189, 0.0118, 0.9611], ["O", 0.4916, 0.9912, 0.6451], ["O", 0.9531, 0.6867, 0.8246], ["O", 0.0726, 0.5816, 0.8634], ["O", 0.8164, 0.2145, 0.6993], ["Hf", 0.1642, 0.0936, 0.9389], ["O", 0.0878, 0.4378, 0.8171], ["Hf", 0.3042, 0.4265, 0.9273], ["O", 0.1854, 0.7646, 0.6959], ["O", 0.3454, 0.3193, 0.6877], ["O", 0.9414, 0.8772, 0.7515], ["Hf", 0.8364, 0.816, 0.9377]]}, "definitions": "The barrier for holes is the channel's valence edge less the insulator's, and that for electrons is the insulator's conduction edge less the channel's. By our own rule, the glass's valence edge passes over one filled level for every 20 anions, which in oxides usually puts it 0.2 to 0.7 eV under the highest, and with nitrogen can put it further. Its conduction edge passes over up to as many empty levels that are spread over fewer than ten atoms.", "run_times": ["r²SCAN and HSE06 on the channel's crystal (4 atoms): 11 s on 16 vCPUs (Intel Xeon).", "melt, quench and vibrations of the glass with PET-MAD, 6 runs (97 atoms): 1,533 to 2,542 s each on 4 vCPUs (AMD EPYC).", "r²SCAN relaxation of the glass in the DFT code, 6 runs (97 atoms): 140 to 791 s each on 16 vCPUs (AMD EPYC, Intel Xeon).", "levels of the glass in the DFT code, once with HSE06 and twice with dielectric-dependent PBE0, 6 runs (97 atoms): 467 to 721 s each on 16 vCPUs (AMD EPYC, Intel Xeon).", "melt and quench of the insulator on the channel with PET-MAD, 10 runs (291 atoms): 1,187 to 2,361 s each on 16 vCPUs (AMD EPYC, Intel Xeon).", "r²SCAN relaxation of the stack in the DFT code, 10 runs (381 atoms): 486 to 1,016 s each on 16 vCPUs (AMD EPYC, Intel Xeon)."]}